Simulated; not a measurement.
{"formula": "Sr2Pd4AlSn3", "space_group": "P-4m2", "property": "orbital make-up of the electronic states", "method": {"name": "r²SCAN, with Löwdin's projections of the states", "program": "our DFT code", "known_error": "In our tests on 61 crystals, our DFT code and VASP agreed within 0.05 eV on a centre and 1 point on a share nine times in ten, but another choice of orbitals often changes a share by 10 to 60% of itself, and typically moves a centre by 0.1 eV, or by 0.3 for an early metal's d and 0.7 for a metal's p."}, "notes": ["Our DFT code projects the states on free atoms' orbitals, made orthogonal by Löwdin's method, and our own script averages over energy, so counts and shares are approximate.", "A shell's centre is the mean energy of the middle 80% of its filled states, over all its element's atoms, and its marks are the means around their 10% and 90% points. Its count includes its share of the bonds, so a formally empty shell has one too.", "Energies are from the Fermi level, and states are counted down to −12 eV, or −17 for Al 3p, Sn 5s and Sn 5p. A shell may have gaps between its marks, so its centre is a mean and needn't be a level. Weight in a distant band can pull a mark far out, and the centre too.", "Densities of states are of both spins, and are converged to about 5%, except beside narrow peaks and in dips. Those at the Fermi level are averaged over about 0.1 eV, so beside a steep edge they take in its tail.", "The rest of the states lies in shells that aren't named, such as most elements' outer s, or in no orbital, as between the atoms. Most metals' empty p shells aren't projected on, so their neighbours' counts and shares take in part of that weight.", "The empty d shell of Sr is projected on for the shares, and not for the counts.", "The d shell of Sr is wide enough to take in part of the neighbours' states, so its weight at the Fermi level can be too high.", "These states are calculated without spin–orbit coupling, which would split Sn 5p."], "values": {"filled_shells": {"Pd 4d": {"electrons_per_atom": 9.4, "centre_eV": -3.31, "lower_mark_eV": -4.5, "upper_mark_eV": -2.1}, "Al 3p": {"electrons_per_atom": 2.2, "centre_eV": -2.69, "lower_mark_eV": -6.9, "upper_mark_eV": -0.3}, "Sn 5s": {"electrons_per_atom": 1.5, "centre_eV": -7.58, "lower_mark_eV": -8.9, "upper_mark_eV": -2.1}, "Sn 5p": {"electrons_per_atom": 3.0, "centre_eV": -2.71, "lower_mark_eV": -4.9, "upper_mark_eV": -0.4}}, "states_at_the_fermi_level_per_eV_per_atom": 0.53, "mean_states_per_eV_per_atom_in_ranges_from_the_fermi_level": {"−1.5 to 0 eV": 0.49, "−0.3 to 0 eV": 0.55, "0 to 0.3 eV": 0.49, "0 to 1.5 eV": 0.39}, "shares_at_the_fermi_level_percent": {"Sn 5p": 36, "Sr 4d": 20, "Pd 4d": 20, "Al 3p": 12, "Sn 5s": 3, "the rest": 9}, "states_at_the_fermi_level_per_eV_per_atom_of_its_element": {"Sr 4d": 0.54, "Pd 4d": 0.27, "Al 3p": 0.63, "Sn 5s": 0.052, "Sn 5p": 0.63}}, "structure": {"cell": {"a": 4.556, "c": 10.821}, "sites": [["Sr", "2g", 0, 0.5, 0.2487], ["Pd", "1a", 0, 0, 0], ["Pd", "1b", 0.5, 0.5, 0], ["Pd", "2g", 0, 0.5, 0.6241], ["Al", "1c", 0.5, 0.5, 0.5], ["Sn", "1d", 0, 0, 0.5], ["Sn", "2g", 0, 0.5, 0.8725]], "relaxed_in": "r²SCAN", "starting_structure": "a calculated one from the Alexandria database"}, "ground_state": {"method": "r²SCAN", "program": "our DFT code", "energy_above_hull_meV_per_atom": 55, "magnetic_order": "none"}, "notes_on_the_results": {"notes": ["Within 1.5 eV of the Fermi level the density of states, per eV and atom and averaged over about 0.1 eV, is highest (0.61) at −0.55 eV. Within 1.5 eV of the Fermi level it is lowest (0.31) at +1.30 eV."]}, "run_times": {"this_property": ["Our DFT code, r²SCAN single point with density of states, 2 runs (10 atoms, 256 k-points, 1,350-point k-mesh for the density of states): 27 to 31 s each on 16 vCPUs (AMD EPYC).", "Of these, the runs added for the analysis of the shells (methods run: r²SCAN) used 7.2 vCPU-minutes.", "Of these, the runs added for the analysis of the Fermi level (methods run: r²SCAN) used 8.3 vCPU-minutes.", "A calculation may also rest on runs that weren't added for it."]}}